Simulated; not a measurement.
{"formula": "Rb3KAg2P2", "space_group": "Pm", "property": "refractive index and optical absorption", "method": {"name": "r²SCAN+rVV10 by independent particles, moved to HSE06's gap, without excitons, local fields, phonons or spin–orbit coupling", "program": "dft", "known_error": "In our tests on 54 crystals with direct gaps over 1.2 eV, it missed the refractive index measured below the gap by 3% on average, while Abbe numbers were about a quarter too high, and absorption near the edge was often only half the measured."}, "notes": ["The onsets share the error of HSE06's gap. In our tests on 80 compounds of Cu or Ag, HSE06 missed the measured gap by 0.35 eV on average, and was usually too narrow.", "The remaining notes are on the crystal's structure and ground state.", "The gap in r²SCAN+rVV10 is typically 20 to 30% too narrow, by our tests."], "caution": "Some of these results are doubtful; see the notes after them.", "values": {"refractive_index_at_long_wavelengths": 2.49, "electronic_permittivity": 6.19, "refractive_index_at_589_nm": 3.03, "refractive_index_at_589_nm_by_polarisation": {"at 38° from a": 2.51, "at 52° from c": 3.07, "along b": 3.43}, "birefringence_at_long_wavelengths": 0.396, "birefringence_at_589_nm": 0.92, "abbe_number": null, "onset_of_direct_absorption_at_1_per_μm_eV": 2.15, "onset_above_band_gap_eV": 0.33, "onset_of_direct_absorption_at_10_per_μm_eV": 2.47, "direct_absorption_at_589_nm_per_μm": 0.49, "efficiency_of_an_ideal_solar_cell_0.5_μm_thick_by_direct_absorption_percent": 19.0}, "structure": {"cell": {"a": 6.329, "b": 5.991, "c": 6.472, "beta": 104.67}, "sites": [["Rb", "1a", 0, 0, 0], ["Rb", "1a", 0.3449, 0, 0.6625], ["Rb", "1b", 0.0735, 0.5, 0.3765], ["K", "1b", 0.7289, 0.5, 0.7102], ["Ag", "2c", 0.5381, 0.25, 0.1908], ["P", "1a", 0.7809, 0, 0.4412], ["P", "1b", 0.3002, 0.5, 0.9363]], "relaxed_in": "r²SCAN+rVV10", "starting_structure": "a calculated one from the Open Quantum Materials Database"}, "ground_state": {"method": "r²SCAN+rVV10", "program": "dft", "energy_above_hull_meV_per_atom": 4, "magnetic_order": "none"}, "notes_on_the_results": {"notes": ["Every transition is moved up by 0.42 eV, which makes the least direct gap 1.82 eV, as in HSE06. That is also its band gap.", "The transition across r²SCAN+rVV10's least direct gap, at Γ, is weak: its Kane energy 2|p|²/m is 0.26 eV, as a mean over polarisations. The first transition at that point whose mean Kane energy is 1 eV or more lies 0.33 eV higher.", "Direct absorption that is under 1 per μm, but can still matter in a thick piece, begins at the least direct gap of 1.82 eV.", "Some polarisation reaches 1 per μm at 1.89 eV, and at 2.35 eV all of them do, a spread of 0.46 eV. The first polarisation lies at 32° from c and the last at 29° from c, 60° apart.", "Up to 9 eV, the mean ε₂, smoothed by 0.1 eV, has peaks of 11 at 3.7 eV and 6.5 at 5.0 eV.", "Light of 589 nm lies above the direct gap, so the index there is the real part of a complex one, which we haven't tested and which can change fast with the wavelength. The mean index rises by 0.6028 from 656 to 486 nm, for an Abbe number of 3.4, which doesn't count, since the crystal absorbs at or near those wavelengths.", "Sunlight (AM1.5G) offers 19.1 mA/cm² above the band gap of 1.82 eV, of which a film 500 nm thick on a mirror, with no reflection at its front, absorbs 13.7. With only the radiative loss of a perfect absorber with that gap, a film's efficiency would be 19.0%."]}, "run_times": {"this_property": ["HSE06 single point with band energies (8 atoms, 72 k-points, bands at 4 k-points): 16 s on 16 vCPUs (AMD EPYC).", "r²SCAN+rVV10 single point with independent-particle optics (8 atoms, 72 k-points, 36-point k-mesh for the optics, 85 bands, k·p interpolation between the k-points): 42 s on 4 vCPUs (Intel Xeon).", "r²SCAN+rVV10 single point with independent-particle optics (8 atoms, 72 k-points, 1 k-point for the optics, 14 empty bands): 30 s on 4 vCPUs (Intel Xeon).", "Together these used 9.1 vCPU-minutes."]}}